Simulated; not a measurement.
{"formula": "Y5InAl2", "space_group": "I4/mcm", "property": "plasma frequency and Fermi velocity", "method": {"name": "r²SCAN", "program": "The DFT code and BoltzTraP2 26.3.1", "known_error": "In our tests on 28 metals, its plasma frequencies missed the measured ones by 13% in the median and were mostly too high, most of all in the magnets Fe and FeSn, at 1.7 and 2.6 times the measured."}, "notes": ["BoltzTraP2 interpolated the bands from 330 irreducible k-points. The sums over the Fermi surface are at 300 K, without spin–orbit coupling. The plasma frequency is Drude's, unscreened. All electrons are taken to have one mean free path λ, which isn't calculated. Correlations that make electrons heavier are left out.", "These are the figures of the magnetic order that is given, and can change much with that order."], "caution": "The crystal's structure or ground state is in some doubt; see the notes after the results.", "structure": {"cell": {"a": 7.887, "c": 14.349}, "sites": [["Y", "4c", 0, 0, 0], ["Y", "16l", 0.1681, 0.6681, 0.145], ["In", "4a", 0, 0, 0.25], ["Al", "8h", 0.3787, 0.8787, 0]], "relaxed_in": "r²SCAN", "starting_structure": "a calculated one from the Alexandria database"}, "values": {"plasma_frequency_eV": 1.9, "rms_fermi_velocity_1e5_m_per_s": 2.67, "resistivity_times_mean_free_path_1e-16_ohm_m2": 38.8, "lowest_plasma_frequency_eV": 1.35, "highest_plasma_frequency_eV": 2.12, "resistivity_times_mean_free_path_along_best_axis_1e-16_ohm_m2": 31.3, "resistivity_times_mean_free_path_along_worst_axis_1e-16_ohm_m2": 75.0, "spin_polarisation_of_current_percent": 15}, "ground_state": {"method": "r²SCAN", "program": "dft", "energy_above_hull_meV_per_atom": 0, "magnetic_order": "ferromagnetic", "kind_of_order_is_decided_in_this_method": false}, "notes_on_the_results": {"notes": ["The plasma frequency is 2.12 eV in the ab plane and 1.35 along c, with a root mean square of 1.90.", "The resistivity times λ is 31.3 × 10⁻¹⁶ Ω m² in the ab plane and 75.0 along c, with a harmonic mean of 38.8.", "The mean plasma frequency is 1.44 eV for the majority spin and 1.23 eV for the minority spin, which add in squares. In these sums the two spins have 0.32 and 0.21 states per eV and atom, with root-mean-square velocities of 2.61 and 2.76 × 10⁵ m/s. With one relaxation time, the current's spin polarisation is 15%, in favour of the majority spin.", "The remaining notes are on the crystal's structure and ground state.", "DFT often gives a metal weak moments that the real one lacks, so this one's may not be real."]}, "run_times": {"this_property": ["r²SCAN single point with band energies, 7 runs (16 atoms, 200 k-points, spin-polarised): from 34 s (bands at 27 k-points) to 78 s (bands at 320 k-points) on 16 vCPUs (AMD EPYC), summing to 7.1 min.", "BoltzTraP2, band interpolation and Boltzmann transport, 4 runs (16 atoms): from 3 s (21 bands, 27 irreducible k-points) to 6 s (23 bands, 330 irreducible k-points) on 4 vCPUs (AMD EPYC), summing to 18 s.", "Together these used 1.9 vCPU-hours."]}}